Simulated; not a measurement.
{"material": "amorphous Sb₂₀Se₆₇Te₁₃", "family": "infrared chalcogenide glasses", "design": {"base": "Se", "second": "Te", "second_percent": 13, "third": "Sb", "third_percent": 20, "fourth": null, "fourth_percent": 0}, "nominal_atomic_percent": {"Sb": 20.0, "Se": 67.0, "Te": 13.0}, "method": "One cell of this glass. A learned potential (a NEP) made a melt of about 100 atoms at 1400 K. The DFT code then cooled it on r²SCAN+rVV10's own forces, from 1200 to 300 K at 14 K/ps under 0.3 GPa, at Γ, with large-core PAW datasets, a cutoff of 300 eV, a smearing of 0.15 eV, steps of 10 fs and a loose convergence of the electrons. It then relaxed the atoms and the volume at 0 K, with its usual datasets. One cell's values scatter about the glass's. The load was chosen to bring six trial glasses near their measured densities when a learned potential cooled them. So fast a quench leaves more disorder than a real glass has, and the composition may really crystallise or unmix. The DFT code calculated the cells in r²SCAN+rVV10 at Γ, without spin. A cell counts as relaxed if no force is over 0.15 eV/Å. A learned potential proposes how the ions follow a strain or a field, and directions in which it slides are pinned. That can leave one cell's modulus a fifth too high. The moduli are Voigt's averages, an upper bound. Neighbours are counted within 0.4 Å of the sum of their covalent radii but not across four-membered rings, and their means are over the atoms. The mean bond length averages each kind of bond's median. The formation energy is from the elements' crystals, in the same build and at the same cutoff but on their own k-meshes, with no correction. The electrons' responses are plain r²SCAN's. ε∞ and the Born charges are by perturbation theory, on a shifted 2×2×2 mesh. The spectrum is the DFT code's, of independent electrons on a 2×2×2 mesh, with the empty bands raised by HSE06's shift. Tauc's line is fitted where α is 100,000 to 400,000 per cm. The index is at 1550 nm, from that spectrum alone. The index leaves out the defects' absorption, below the Tauc gap or under 0.25 eV in r²SCAN. From that cut up to the foot of the range of Tauc's fit, or to 0.2 eV above the cut if that is higher, ε₂ is capped by a curve of Tauc's form, (1 − cut/E)², which is scaled to meet the spectrum there, so that ε₂ falls to zero with no step. That shape is a choice. The cut, and the share of ε₂ that the cap keeps, are the whole glass's. A nearly gapless cell's index can be a fifth from the others'.", "check_against_measurements": "None of these values has been checked against measurements.", "atoms_in_the_cell": {"Sb": 20, "Se": 67, "Te": 13}, "density_g_per_cm3": 4.982, "youngs_modulus_gpa": null, "mean_coordination": 2.32, "mean_bond_length_angstrom": 2.571, "formation_energy_ev_per_atom": -0.036, "static_dielectric_constant": 17.579, "refractive_index": 3.229, "tauc_gap_ev": null, "bulk_modulus_gpa": null, "shear_modulus_gpa": null, "electronic_dielectric_constant": 10.258, "hse06_gap_between_levels_at_gamma_ev": 1.351, "failures": [], "structure_relaxed_by_dft": {"cubic_cell_side_angstrom": 14.625, "positions_angstrom": {"Sb": [[13.859, 13.523, 1.052], [5.131, 0.093, 7.414], [4.958, 10.039, 3.414], [0.596, 2.9, 1.05], [12.357, 10.593, 9.557], [5.754, 3.644, 1.477], [10.041, 0.391, 0.648], [13.202, 0.757, 6.166], [10.904, 12.391, 3.477], [11.284, 9.117, 5.766], [9.285, 7.714, 2.585], [3.88, 6.355, 6.7], [14.22, 7.124, 2.759], [6.617, 14.255, 13.912], [8.854, 12.169, 6.83], [6.407, 7.339, 14.513], [11.948, 3.806, 8.36], [4.152, 0.012, 3.673], [1.14, 8.225, 9.008], [13.25, 6.358, 13.719]], "Se": [[2.29, 0.365, 9.614], [2.664, 3.27, 7.037], [2.965, 6.759, 3.666], [9.149, 9.793, 4.359], [12.953, 0.436, 13.717], [6.627, 11.628, 13.427], [2.192, 4.064, 9.179], [9.912, 13.539, 8.796], [7.96, 11.465, 11.476], [6.42, 4.56, 4.756], [0.763, 7.406, 0.142], [8.455, 5.409, 0.486], [9.319, 13.873, 4.915], [14.279, 10.136, 7.916], [1.149, 13.295, 8.352], [3.025, 11.181, 4.819], [13.073, 5.581, 9.914], [7.696, 9.294, 1.273], [0.864, 14.082, 6.19], [7.665, 6.788, 8.919], [10.873, 2.898, 4.521], [10.681, 9.619, 12.906], [4.877, 5.497, 12.662], [7.982, 4.568, 6.586], [1.516, 3.615, 13.266], [11.992, 12.742, 8.023], [0.838, 0.516, 11.469], [8.181, 1.521, 2.216], [12.414, 14.541, 2.944], [10.148, 4.551, 13.637], [3.508, 8.365, 2.002], [10.689, 2.617, 10.394], [13.618, 1.82, 8.493], [13.115, 6.493, 5.241], [12.559, 5.512, 1.599], [1.659, 7.686, 6.498], [14.138, 10.578, 4.21], [4.088, 1.625, 1.627], [3.62, 6.017, 9.332], [3.384, 4.505, 2.956], [1.298, 0.386, 1.236], [13.936, 12.059, 12.094], [5.72, 1.371, 5.23], [11.402, 8.085, 14.559], [5.972, 3.036, 9.558], [9.498, 12.525, 1.274], [2.601, 10.646, 13.366], [14.089, 8.416, 11.672], [6.445, 10.729, 9.918], [5.055, 8.714, 6.942], [0.054, 2.732, 11.646], [6.241, 12.427, 7.043], [7.068, 1.126, 8.861], [1.395, 11.628, 3.194], [6.622, 2.746, 13.528], [3.193, 9.87, 9.398], [10.413, 9.293, 8.247], [10.746, 6.605, 5.47], [9.522, 3.419, 2.638], [6.141, 13.158, 2.874], [12.986, 9.459, 2.462], [8.95, 0.053, 12.913], [3.873, 5.044, 0.32], [12.784, 2.482, 0.274], [4.726, 11.828, 1.51], [14.389, 2.446, 4.471], [5.132, 14.424, 11.758]], "Te": [[7.562, 8.266, 6.848], [0.495, 4.379, 5.905], [8.013, 7.759, 12.222], [3.822, 7.914, 12.8], [11.713, 11.859, 13.495], [10.695, 6.601, 9.704], [2.592, 11.678, 11.07], [9.145, 2.334, 6.307], [14.595, 9.925, 13.596], [6.73, 6.719, 3.385], [4.753, 2.323, 11.886], [9.218, 4.523, 11.218], [5.891, 8.177, 10.542]]}}, "notes_on_the_results": {"why_null": "Values of tauc_gap_ev that aren't known to be sound are left out. Values of youngs_modulus_gpa, bulk_modulus_gpa and shear_modulus_gpa that aren't known to be sound are left out."}, "run_times": ["melt and quench on a learned NEP in LAMMPS, and an anneal on PET-MAD-S 1.6, of which only 4 hot melts are used here, 6 runs (100 atoms): 1,328 to 1,638 s each on 4 vCPUs (AMD EPYC).", "r²SCAN+rVV10 dynamics in the DFT code, for one of a quench's four stages, 16 runs (100 atoms): 180 to 339 s each on one H100.", "r²SCAN+rVV10 relaxation, 4 runs (100 atoms): 163 to 413 s each on 8 vCPUs (AMD EPYC, Intel Xeon).", "r²SCAN optical spectrum and HSE06 levels in the DFT code, 4 runs (100 atoms): 168 to 521 s each on 16 vCPUs (AMD EPYC, Intel Xeon).", "r²SCAN+rVV10 elastic constants in the DFT code, with the ions' moves proposed by the learned potential PET-MAD-S 1.6, 4 runs (100 atoms): 179 to 262 s each on 16 vCPUs (AMD EPYC).", "r²SCAN response to a field in the DFT code, 4 runs (100 atoms): 22 to 30 s each on one H100.", "r²SCAN+rVV10 force constants in the DFT code, along moves proposed by the learned potential PET-MAD-S 1.6, 4 runs (100 atoms): 153 to 281 s each on 16 vCPUs (AMD EPYC, Intel Xeon)."]}